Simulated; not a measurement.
{"formula": "Sr3Hg2", "space_group": "P4/mbm", "property": "surface energy and work function", "of": {"face": "(1 1 0)", "terminations": ["Hg, with 2 Sr at 1.40 Å beneath it as cut", "Sr, with Sr2Hg2 at 1.96 Å beneath it as cut"]}, "method": {"name": "r²SCAN on a slab", "program": "dft", "known_error": "In our r²SCAN tests, work functions were 0.2 eV too low on average and up to 0.7 (37 faces of 16 crystals), and five elements' mean surface energies within 21% of measurement; compounds' are untested."}, "notes": ["The surface stress is rough: in our test on one face of a metal, it went from 0.8 to 1.9 N/m with the mesh and the thickness.", "The cut isn't flat, but goes round some atoms.", "The cut breaks 13.8 Sr–Hg (3.44 to 3.49 Å), 13.8 Sr–Sr (4.07 Å) and 1.7 Hg–Hg (3.49 Å) bonds per nm², for the two new faces together.", "The slab's two sides differ, so its energy and stress are their means, and any pair of numbers is in the order of the terminations.", "The slab is bare and stoichiometric. A learned potential (PET-OMat) chose its cut and starting positions, from which r²SCAN relaxed it, with its middle held. A reconstruction may have been missed, and no other thickness was tried.", "The values leave out spin–orbit coupling."], "values": {"mean_surface_energy_J_per_m2": 0.51, "work_function_eV": [2.84, 2.59], "mean_tensile_surface_stress_averaged_over_directions_N_per_m": 0.6, "outer_atoms_move_out_from_slab_middle_A": [{"Hg": -0.39}, {"Sr": -0.28}]}, "structure": {"cell": {"a": 8.89, "c": 4.604}, "sites": [["Sr", "2a", 0, 0, 0], ["Sr", "4h", 0.1561, 0.6561, 0.5], ["Hg", "4g", 0.3613, 0.8613, 0]], "relaxed_in": "r²SCAN", "starting_structure": "a calculated one from the Materials Project", "slab": {"atoms": 20, "thickness_A": 12.6, "surface_cell": {"a": 4.6, "b": 12.57, "gamma": 90.0}}}, "ground_state": {"method": "r²SCAN", "program": "dft", "energy_above_hull_meV_per_atom": 5, "magnetic_order": "none"}, "notes_on_the_results": {"notes": ["Another cut of this face gives 0.53 J/m²."]}, "run_times": {"this_property": ["The learned potential PET-OMat, first guess at the structure, which DFT may not use (10 atoms): 12 s on 4 vCPUs (AMD EPYC).", "The learned potential PET-OMat, screening and relaxations of candidate slabs, 4 runs (at most 112 atoms): from 28 s (1 face) to 1.9 min (11 faces) on 16 vCPUs, summing to 4.0 min.", "r²SCAN relaxation in a fixed cell, 5 runs (cell with vacuum): from 31 s (20 atoms, 24 k-points, 4 steps) to 89 s (40 atoms, 16 k-points, 5 steps) on 16 vCPUs (AMD EPYC), summing to 4.5 min.", "r²SCAN single point, 7 runs: from 16 s (10 atoms, 672 k-points) to 93 s (40 atoms, 24 k-points, cell with vacuum) on 16 vCPUs (AMD EPYC), summing to 5.7 min.", "r²SCAN single point, 2 runs (10 atoms): 47 s (660 k-points) and 50 s (576 k-points) on 4 vCPUs (AMD EPYC).", "Together these used 3.9 vCPU-hours.", "These runs were for 5 cuts of its faces together."]}}